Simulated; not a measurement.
{"formula": "Nd(IO3)3", "space_group": "P2_1/c", "property": "point defect", "of": {"defect": "S on O's site", "site": ["O", "4e", 0.3338, 0.5892, 0.8829]}, "method": {"name": "DD-RSH-CAM supercell at one k-point, with the atoms held where r²SCAN left them after a search in PBEsol, and corrected for its size", "program": "VASP 6.6.1, with our DFT code for the band gap and the permittivities, and pydefect 0.10.1 for the correction"}, "notes": ["No charge more positive than +4 was calculated, though it may reach one, so a level may be missing. An electron that might trap itself beside it wasn't sought. Only the nearest neighbours are listed, so longer bonds may be left out.", "In our tests on nine oxides of Zn, Cd or main-group metals, DD-RSH-CAM's gap was always wider than the measured one, by 0.7 eV on average. So this gap may be too wide, and levels may lie nearer one edge or both than is given.", "The remaining notes are on the crystal's structure and ground state.", "Nd is calculated as trivalent, with its 4f electrons held in the core, so their moment and levels are left out. Its PAW file is pslibrary's, regenerated with an added f projector that was set by agreement with VASP.", "The gap in r²SCAN is usually too narrow, but the 4f levels that are left out, above all Pr's and Tb's, can really lie inside a wide gap, and make the real one narrower still.", "The ground state's values with spin–orbit coupling are our DFT code's without it, plus the changes that VASP finds in r²SCAN, since our DFT code can't add it with our PAW files that hold 4f electrons in the core."], "caution": "Some of these results are doubtful; see the notes after them.", "structure": {"cell": {"a": 8.866, "b": 5.947, "c": 16.839, "beta": 114.56}, "sites": [["Nd", "4e", 0.1396, 0.2313, 0.0996], ["I", "4e", 0.0703, 0.1863, 0.3507], ["I", "4e", 0.3591, 0.6393, 0.5225], ["I", "4e", 0.4168, 0.5916, 0.801], ["O", "4e", 0.0609, 0.0528, 0.703], ["O", "4e", 0.0931, 0.0894, 0.458], ["O", "4e", 0.0952, 0.609, 0.67], ["O", "4e", 0.1349, 0.5975, 0.4911], ["O", "4e", 0.3338, 0.5892, 0.8829], ["O", "4e", 0.3428, 0.1834, 0.2548], ["O", "4e", 0.3595, 0.0859, 0.9471], ["O", "4e", 0.3702, 0.5003, 0.1329], ["O", "4e", 0.4028, 0.0304, 0.1194]], "relaxed_in": "r²SCAN", "starting_structure": "a calculated one from the Materials Project"}, "values": {"host_band_gap_eV": 6.31, "stable_charges": null, "transition_levels": [{"charges": "+4/+3", "above_valence_band_eV": 2.14, "below_conduction_band_eV": 4.17}, {"charges": "+3/0", "above_valence_band_eV": 2.41, "below_conduction_band_eV": 3.9}, {"charges": "0/-2", "above_valence_band_eV": null, "below_conduction_band_eV": null}]}, "ground_state": {"method": "r²SCAN", "program": "our DFT code", "energy_above_hull_meV_per_atom": 0, "magnetic_order_without_4f_moments": "none"}, "notes_on_the_results": {"notes": ["Charges from +4 to −2 were calculated, in a supercell of 104 atoms whose images lie 10.7 Å apart. There, at one mean-value k-point, away from Γ, VASP relaxed 26 defect structures with PBEsol, and then, with r²SCAN, the best at each charge that the defect held. A relaxation stops, often at its first step in the second functional, once it is predicted to gain under 4 meV more in the first or 8 meV in the second, and that gain is counted. One that runs out of steps may have up to 50 meV left. The size correction (after Kumagai and Oba) uses a static permittivity of 8.8 to 15.2 by axis. Of three sites it is on the one that is lowest at a charge of 0, by 0.26 and 0.91 eV in PBEsol. Its other charges were started only there, and on another site its levels may differ. Of the nine sites that O has, only three were calculated.", "VASP then ran DD-RSH-CAM on seven of the defect's structures and on the perfect cell, with the atoms held. Those are the states that were stable in r²SCAN or might become so, and the hybrid hasn't tested any other charge. The valence-band top is the perfect cell's highest level, moved by r²SCAN's step from its k-point to the true top, and the gap of 6.3 eV is DD-RSH-CAM's by our DFT code. These values leave out spin–orbit coupling, which narrows the ground state's gap by 0.09 eV. The 4f electrons of Nd are held in the core, so any band edge, level or trapping that they would bring is left out. DD-RSH-CAM's share of exact exchange falls from 100% at short range to 25% at long range, which is the inverse of the crystal's electronic permittivity, and is half way between at 0.4 Å.", "The study in r²SCAN has these doubts. At a charge of −2, but for the move of the conduction-band bottom to HSE06's, electrons are bound hardly more deeply than in the perfect crystal, if at all, and may lie on the host. So that charge isn't counted. Whether a charge more negative than 0 is stable isn't known, since that turns on an energy that this method can't give. The hybrid ran only on its structures, so a level beside a charge of −2 isn't settled here either.", "As the Fermi level rises through the gap, the defect's charge seems to go from +4 to +3, then 0, then −2. (+4/+3) lies 2.14 eV above the valence-band top and 4.17 eV below the conduction-band bottom. (+3/0) lies 2.41 eV above the valence-band top and 3.90 eV below the conduction-band bottom. It takes more than one electron at once (negative U), and there the charge +2 lies 0.65 eV higher and +1 lies 0.83 eV higher. (0/−2) isn't settled, and came out 4.73 eV above the valence-band top and 1.58 eV below the conduction-band bottom. It takes more than one electron at once (negative U), and there the charge −1 lies 0.30 eV higher.", "Counting from the valence-band top, the study from r²SCAN's energies, in HSE06's gap of 4.9 eV, has (+4/0) at 1.59 eV; (0/−2) at 3.82 eV. That puts (+4/0) 3.32 eV and (0/−2) 1.09 eV below HSE06's conduction-band bottom. Not all of that study's levels are settled.", "At a charge of 0, it has 1 I at 2.28 Å, where O had 1 I at 1.81 Å. At a charge of −2, it has 2 I at 2.50 to 2.59 Å and 1 O at 2.97 Å, where O had 2 I at 1.81 to 2.72 Å and 1 O at 3.12 Å (of which 1 I is now 3.28 Å away), and lies 0.5 Å off the site, and one I atom has moved 1.1 Å away from the defect's site. At a charge of +3, with one unpaired electron and 49% of the atoms' spin on one I, it has 2 O at 1.56 to 1.61 Å, where O had 1 I at 1.81 Å (of which 1 I is now 2.91 Å away), and lies 0.9 Å off the site, and one I atom has moved 1.2 Å away from the defect's site. At a charge of +4, it has 2 O at 1.52 Å, where O had 1 I at 1.81 Å (of which 1 I is now 3.13 Å away), and lies 1.0 Å off the site, and one I atom has moved 1.3 Å away from the defect's site.", "At a charge of +4, DD-RSH-CAM leaves a force of 3.2 eV/Å, net of any in the perfect cell, on an atom, so that state might gain up to some tenths of an eV by relaxing."], "on_the_method": {"known_error": "This sort of defect wasn't checked systematically, but donors' levels deeper than 0.1 eV were 0.4 eV from measured ones on average, and anion vacancies' 0.2 eV."}}, "run_times": {"this_property": ["Our DFT code, r²SCAN DFPT permittivity and Born charges with their ground state (52 atoms, 12 k-points, 48-point k-mesh for the field's response in a reduced basis): 26 min on 16 vCPUs (Intel Xeon).", "Our DFT code, RPA@r²SCAN dielectric matrix at one q-point with its ground state (52 atoms, 2 k-points, 3,368 empty bands, 100 eV screening cutoff): 7.7 min on 16 vCPUs (Intel Xeon).", "Our DFT code, DD-RSH-CAM single point (52 atoms, 8 k-points): 5.5 min on 32 vCPUs (Intel Xeon).", "Our DFT code, DD-RSH-CAM's screened stand-in single point with band energies (52 atoms, 8 k-points, bands at 2 k-points): 6.6 min on 32 vCPUs (Intel Xeon).", "Our DFT code, r²SCAN single point (52 atoms, 12 k-points): 10 s on 16 vCPUs (AMD EPYC).", "Our DFT code, HSE06 single point with band energies (52 atoms, 8 k-points, bands at 2 k-points): 5.0 min on 32 vCPUs (Intel Xeon).", "Our DFT code, r²SCAN single point with band energies (52 atoms, 30 k-points, bands at 4 k-points): 18 s on 16 vCPUs (Intel Xeon).", "Our DFT code, r²SCAN DFPT Γ-point phonons, permittivity and Born charges with their ground state (52 atoms, 12 k-points, 48-point k-mesh for the field's response in a reduced basis): 86 min on 16 vCPUs (AMD EPYC).", "pydefect, finite-size charge corrections, 31 runs: 2 to 4 s each on 4 vCPUs, summing to 79 s.", "Its runs, timed or not, include those on the perfect crystal, and the semilocal search for the defect's structures."]}}